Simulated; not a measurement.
{"formula": "RbSb2", "space_group": "C2/m", "property": "point defect", "of": {"defect": "N on Sb's site", "site": ["Sb", "4i", 0.0968, 0, 0.6093]}, "method": {"name": "HSE06 supercell at one k-point, with the atoms held where r²SCAN+rVV10 left them after a search in PBEsol, and corrected for its size", "program": "VASP 6.6.1, with our DFT code for the band gap and the permittivities, and pydefect 0.10.1 for the correction"}, "notes": ["Charges from +2 to −2 were calculated, in a supercell of 48 atoms whose images lie 12.0 Å apart. There, at one mean-value k-point, away from Γ, VASP relaxed 20 defect structures with PBEsol, and then, with r²SCAN+rVV10, the best at each charge that the defect held. A relaxation stops, often at its first step in the second functional, once it is predicted to gain under 4 meV more in the first or 8 meV in the second, and that gain is counted. One that runs out of steps may have up to 50 meV left. The size correction (after Kumagai and Oba) uses a static permittivity of 7.3 to 12.7 by axis. Of two sites it is on the one that is lowest at a charge of 0, by 0.08 eV in PBEsol. Its other charges were started only there, and on another site its levels may differ.", "An electron that might trap itself beside it wasn't sought. Only the nearest neighbours are listed, so longer bonds may be left out.", "The remaining notes are on the crystal's structure and ground state.", "Without spin–orbit coupling, a narrow gap in r²SCAN+rVV10 of a compound of Sb, Te, Hg or Tl can be too wide as well as too narrow."], "caution": "Some of these results are doubtful; see the notes after them.", "structure": {"cell": {"a": 13.911, "b": 4.166, "c": 8.592, "beta": 105.25}, "sites": [["Rb", "4i", 0.1637, 0, 0.1993], ["Sb", "4i", 0.0968, 0, 0.6093], ["Sb", "4i", 0.4331, 0, 0.1847]], "relaxed_in": "r²SCAN+rVV10", "starting_structure": "a calculated one from the Materials Project"}, "values": {"host_band_gap_eV": 0.88, "stable_charges": [0], "transition_levels": []}, "ground_state": {"method": "r²SCAN+rVV10", "program": "our DFT code", "energy_above_hull_meV_per_atom": 0, "magnetic_order": "none"}, "notes_on_the_results": {"notes": ["VASP then ran HSE06 on three of the defect's structures and on the perfect cell, with the atoms held. Those are the states that were stable in r²SCAN or might become so, and the hybrid hasn't tested any other charge. The valence-band top is the perfect cell's highest level, moved by r²SCAN's step from its k-point to the true top, and the gap of 0.9 eV is HSE06's by our DFT code. These values leave out spin–orbit coupling, which narrows the ground state's gap by 0.05 eV.", "The defect is neutral at every Fermi level, with no level found in the gap. No positive state was found to be stable in the gap. No negative state was found to be stable in the gap (though the crossing (0/−1) lies only 0.19 eV inside the conduction band).", "Counting from the valence-band top, the study from r²SCAN+rVV10's energies, in the same gap, has (0/−2) at 0.86 eV.", "At a charge of 0, it has 3 Sb at 2.15 to 2.21 Å, where Sb had 3 Sb at 2.84 Å, and lies 0.3 Å off the site.", "At a charge of −1, HSE06 leaves a force of 1.0 eV/Å, net of any in the perfect cell, on an atom of a localised state that misses being stable by 0.19 eV, so that state might gain up to some tenths of an eV by relaxing."], "on_the_method": {"known_error": "This sort of defect wasn't checked systematically, but donors' levels deeper than 0.1 eV were 0.3 eV from measured ones on average, and anion vacancies' 0.5 eV."}}, "run_times": {"this_property": ["Our DFT code, r²SCAN single point, 2 runs (6 atoms): 6 s (36 k-points) and 29 s (200 k-points) on 4 vCPUs.", "Our DFT code, r²SCAN single point with band energies (6 atoms, 120 k-points, bands at 168 k-points): 10 s on 16 vCPUs (AMD EPYC).", "Our DFT code, r²SCAN single point with band energies (6 atoms, 120 k-points, bands at 35 k-points): 13 s on 4 vCPUs (AMD EPYC).", "Our DFT code, HSE06 single point with band energies (6 atoms, 80 k-points, bands at 4 k-points): 2.6 min on 16 vCPUs (AMD EPYC).", "Our DFT code, r²SCAN single point with band energies (6 atoms, 96 k-points, bands at 4 k-points): 10 s on 4 vCPUs (AMD EPYC).", "Our DFT code, r²SCAN DFPT Γ-point phonons, permittivity and Born charges with their ground state (6 atoms, 120 k-points, 605-point k-mesh for the density and further k-points of its own for the field's response): 52 s on 16 vCPUs (AMD EPYC).", "pydefect, finite-size charge corrections, 19 runs: 1 to 3 s each on 4 vCPUs (AMD EPYC), summing to 39 s.", "Its runs, timed or not, include those on the perfect crystal, and the semilocal search for the defect's structures."]}}